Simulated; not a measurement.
{"formula": "MgW2Ir3", "space_group": "P4/mmm", "property": "Bader charges", "method": {"name": "r²SCAN, with Bader's analysis of the density", "program": "our DFT code", "known_error": "In our tests on over 100 crystals, our DFT code's and VASP's mean charges of an element differed by 0.01 e in the median, and by about 0.3 e at most, in perchlorates, where our DFT code's match a calculation with all the electrons."}, "notes": ["Sites are numbered by element in the order of the structure's list, and are given only where an element's atoms differ by 0.05 e or more.", "A Bader charge is not an oxidation state: in a salt it's usually smaller, and in an alloy it also counts how the atoms share the space.", "Our own script averages the atoms' charges, and gives any maximum of the density on a bond between two like atoms of a non-metal or metalloid to those atoms.", "Electrons between the atoms, as in an electride, count as an atom's unless the density has a maximum there.", "The values leave out spin–orbit coupling."], "values": {"mean_charges_e": {"Mg": 1.59, "W": 1.01, "Ir": -1.2}, "charges_of_unlike_sites_e": {"Ir1": -0.93, "Ir2": -1.34}, "mean_basin_volumes_Å3": {"Mg": 5.0, "W": 12.9, "Ir": 19.6}}, "structure": {"cell": {"a": 2.824, "c": 11.242}, "sites": [["Mg", "1a", 0, 0, 0], ["W", "2g", 0, 0, 0.3279], ["Ir", "1d", 0.5, 0.5, 0.5], ["Ir", "2h", 0.5, 0.5, 0.1695]], "relaxed_in": "r²SCAN", "starting_structure": "a calculated one from the Alexandria database"}, "ground_state": {"method": "r²SCAN", "program": "our DFT code", "energy_above_hull_meV_per_atom": 18, "magnetic_order": "none"}, "run_times": {"this_property": ["Our DFT code, r²SCAN single point with Bader charges (6 atoms, 972 k-points): 12 s on 4 vCPUs (AMD EPYC)."]}}